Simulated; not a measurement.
{"material": "Cr(110) on Ti₂N(111) (anti-rutile structure)", "family": "metal films on conducting carbides and nitrides", "design": {"metal": "Cr(110)", "substrate": "Ti2N(111)"}, "interface": "Cr(110) on Ti₂N(111) (anti-rutile structure)", "metal_structure": "bcc", "model": "A clean film on a clean face, at 0 K. It is strained to a common cell with at least six of its atoms to a layer, and never to a smaller one or a multiple of that, even where the two lattices match, so it usually meets the face at many different sites. The work of adhesion is the work to part them, or twice the metal's surface energy if that is less. The contact angle follows from it by the Young–Dupré equation.", "method": "r²SCAN+rVV10 with PAW at 450 eV, in our DFT code. The learned potential PET-MAD searched for the face's reconstruction and the film's placing, and DFT relaxed the lowest that it found, with the ceramic's lower half held and the film's outer layers rigid. There is no dipole correction. Each material's crystal and surface energy, and an insulator's band edges, were calculated once beforehand, and aren't among this design's timed runs.", "check_against_measurements": {"summary": "The work of adhesion was compared with published wetting, mostly read at second hand (Samsonov 1980, Xiao 1996, Nicholas 1998, Frage 2002, and others). Nearly all is of liquid drops, whose works were divided by 0.78, the median ratio of the liquids' measured tensions to the calculated surface energies. Only six pairs on these crystals were scored, too few for a verdict. Changes between Ag, Cu, Co and Ni on TiN were 0.89 J/m² off, against 1.68 for predicting none. The one change of substrate was 2.7 J/m² off, against a single doubtful angle for Co on ZrN, so the least change is supported only for a change of metal. On TiN and TiC, Ag, Cu, Co and Sn came out 0.5 to 1.2 J/m² too high. Pairs that reacted in the laboratory or were disputed were left out, though some are allowed here, such as Co on TiC. The angle was not scored, and the height is unchecked. Those six are all on the rock salt structure. Two that were found later, Cu on Mo₂C and Ag on Ti₂SnC, were missed by 0.1 and 0.2 J/m². The second was calculated to wet fully, so its value is just twice silver's surface energy. The other structures are unchecked, as are films of Sb, Bi and compounds.", "properties": {"work of adhesion": {"bar": "missed, with an error in a change of 1.30 J/m² where at most 0.45 was allowed, on 4 independent changes where 8 were needed", "least_change_taken_as_resolved": "1.5 J/m²"}}}, "warnings": ["This method makes chromium far too magnetic, with 2.4 to 2.8 μB inside test films and a lattice constant of 2.945 Å in our DFT code, and 2.7 μB and 2.950 Å for the crystal in VASP, against a measured 0.62 μB and 2.884 Å (as quoted by Harris-Lee et al. 2021, arXiv:2103.02532). Held nonmagnetic, in cells of other strains, its surface energy was a quarter higher, and its work to part about 0.1 J/m² higher on three oxides and 1.0 higher on one nitride. So its values needn't be real chromium's.", "The pair was screened for reactions by a potential with no spin, which can miss this metal's."], "work_of_adhesion_J_per_m2": 3.49, "work_to_part_J_per_m2": 3.49, "work_to_part_before_sides_relax_J_per_m2": 3.81, "work_to_part_by_PET_MAD_J_per_m2": 3.89, "contact_angle_degrees": 84, "metal_surface_energy_J_per_m2": 3.13, "ceramic_surface_energy_mean_of_both_faces_J_per_m2": 2.54, "first_layer_above_highest_ceramic_atom_angstrom": 2.02, "first_layer_to_nearest_ceramic_atom": {"Cr–Ti": {"least_angstrom": 2.48, "mean_angstrom": 2.67}, "Cr–N": {"least_angstrom": 2.11, "mean_angstrom": 2.92}}, "in_the_top_angstrom_of_a_cell_of_the_bare_face": "2 N and 4 Ti", "area_angstrom2": 96.3, "film_principal_strains": [0.024, -0.0417], "angle_as_laid_between_film_shortest_in_plane_bond_and_face_shortest_repeat_degrees": 16.4, "k_mesh": [5, 2, 1], "crystals": ["Ti₂N is indexed in P42/mnm, with a = 4.925 Å, c = 3.019 Å, as DFT relaxed it. It started from the Crystallography Open Database's entry 1100031, which PET-MAD relaxed first."], "structure_relaxed_by_PET_MAD": {"cell_angstrom": [[5.776, 0.0, 0.0], [-1.044, 16.671, 0.0], [0.0, 0.0, 26.229]], "elements": ["Ti", "Ti", "Ti", "Ti", "Ti", "Ti", "Ti", "Ti", "Ti", "N", "N", "N", "Ti", "Ti", "Ti", "N", "N", "N", "Ti", "Ti", "Ti", "N", "N", "N", "Ti", "Ti", "Ti", "Ti", "Ti", "Ti", "Ti", "Ti", "Ti", "N", "N", "N", "Ti", "Ti", "Ti", "Ti", "Ti", "Ti", "Ti", "Ti", "Ti", "N", "N", "N", "Ti", "Ti", "Ti", "N", "N", "N", "Ti", "Ti", "Ti", "Ti", "Ti", "Ti", "Ti", "Ti", "Ti", "N", "N", "N", "Ti", "Ti", "Ti", "N", "N", "N", "Cr", "Cr", "Cr", "Cr", "Cr", "Cr", "Cr", "Cr", "Cr", "Cr", "Cr", "Cr", "Cr", "Cr", "Cr", "Cr", "Cr", "Cr", "Cr", "Cr", "Cr", "Cr", "Cr", "Cr", "Cr", "Cr", "Cr", "Cr", "Cr", "Cr", "Cr", "Cr", "Cr", "Cr", "Cr", "Cr", "Cr", "Cr", "Cr", "Cr", "Cr", "Cr", "Cr", "Cr", "Cr", "Cr", "Cr", "Cr", "Cr", "Cr", "Cr", "Cr", "Cr", "Cr", "Cr", "Cr", "Cr", "Cr", "Cr", "Cr", "Cr", "Cr", "Cr", "Cr"], "positions_angstrom": [[2.951, 2.21, 5.558], [4.528, 7.767, 5.558], [0.329, 13.324, 5.558], [0.097, 2.614, 5.78], [1.674, 8.171, 5.78], [3.251, 13.728, 5.78], [4.093, 4.924, 5.756], [-0.106, 10.481, 5.756], [1.471, 16.038, 5.756], [1.325, 1.003, 5.5], [2.902, 6.56, 5.5], [4.48, 12.117, 5.5], [1.266, 5.348, 5.914], [2.843, 10.905, 5.914], [4.42, 16.462, 5.914], [4.2, 3.179, 6.795], [0.001, 8.736, 6.795], [1.578, 14.293, 6.795], [1.386, 1.049, 7.736], [2.963, 6.606, 7.736], [4.54, 12.163, 7.736], [1.295, 5.35, 7.95], [2.872, 10.907, 7.95], [4.45, 16.464, 7.95], [4.272, 1.461, 7.94], [0.072, 7.018, 7.94], [1.65, 12.575, 7.94], [2.548, 3.717, 7.915], [4.126, 9.274, 7.915], [-0.073, 14.831, 7.915], [5.421, 4.132, 8.15], [1.222, 9.689, 8.15], [2.799, 15.246, 8.15], [2.622, 1.981, 9.091], [4.199, 7.538, 9.091], [0.0, 13.095, 9.091], [1.448, 5.331, 10.002], [2.989, 10.903, 10.0], [4.598, 16.457, 10.036], [2.76, 0.362, 10.402], [4.36, 5.919, 10.392], [0.135, 11.464, 10.373], [0.893, 2.487, 10.135], [2.486, 8.076, 10.166], [4.035, 13.609, 10.094], [5.521, 4.187, 10.248], [1.299, 9.746, 10.269], [2.88, 15.318, 10.244], [3.78, 3.073, 10.404], [-0.428, 8.628, 10.437], [1.142, 14.203, 10.402], [0.903, 0.882, 11.394], [2.503, 6.46, 11.343], [4.037, 12.021, 11.298], [-0.111, 4.072, 12.374], [1.365, 9.688, 12.414], [3.037, 15.176, 12.309], [2.913, 4.866, 12.551], [4.386, 10.44, 12.553], [0.307, 15.969, 12.706], [4.852, 1.323, 12.457], [0.725, 6.824, 12.324], [2.298, 12.401, 12.416], [3.868, 3.096, 12.499], [-0.303, 8.632, 12.725], [1.298, 14.179, 12.501], [2.08, 2.094, 12.606], [3.737, 7.578, 12.724], [-0.485, 13.17, 12.564], [4.77, 5.822, 12.541], [0.49, 11.434, 12.516], [3.173, 0.274, 12.819], [5.783, 20.144, 14.716], [5.864, 15.973, 15.056], [6.256, 11.652, 14.566], [5.441, 24.384, 14.651], [8.647, 19.987, 14.567], [8.821, 16.054, 14.671], [9.182, 11.811, 14.737], [8.252, 24.285, 15.064], [6.822, 22.278, 14.76], [7.422, 17.918, 14.794], [7.367, 13.983, 14.542], [8.073, 9.691, 14.774], [3.971, 22.299, 14.559], [4.624, 18.037, 14.82], [4.429, 13.967, 14.74], [5.077, 9.592, 14.777], [5.55, 22.23, 16.646], [5.867, 18.097, 16.736], [6.082, 13.814, 16.671], [6.39, 9.714, 16.689], [8.457, 22.146, 16.68], [8.756, 18.047, 16.702], [8.952, 13.9, 16.644], [9.276, 9.756, 16.724], [7.17, 20.124, 16.638], [7.413, 15.932, 16.75], [7.678, 11.824, 16.634], [6.868, 24.304, 16.751], [4.268, 20.165, 16.646], [4.498, 15.964, 16.758], [4.804, 11.79, 16.637], [4.012, 24.268, 16.75], [5.71, 20.129, 18.646], [5.971, 15.962, 18.646], [6.232, 11.794, 18.646], [5.448, 24.297, 18.646], [8.598, 20.129, 18.646], [8.859, 15.962, 18.646], [9.12, 11.794, 18.646], [8.337, 24.297, 18.646], [7.023, 22.213, 18.647], [7.284, 18.045, 18.647], [7.545, 13.878, 18.647], [7.806, 9.71, 18.647], [4.135, 22.213, 18.647], [4.396, 18.045, 18.647], [4.657, 13.878, 18.647], [4.918, 9.71, 18.647], [5.579, 22.213, 20.729], [5.84, 18.045, 20.729], [6.101, 13.878, 20.729], [6.362, 9.71, 20.729], [8.467, 22.213, 20.729], [8.728, 18.045, 20.729], [8.989, 13.878, 20.729], [9.25, 9.71, 20.729], [7.154, 20.129, 20.729], [7.415, 15.962, 20.729], [7.676, 11.794, 20.729], [6.893, 24.297, 20.729], [4.266, 20.129, 20.729], [4.526, 15.962, 20.729], [4.788, 11.794, 20.729], [4.004, 24.297, 20.729]]}, "structure_relaxed_by_DFT": {"cell_angstrom": [[5.776, 0.0, 0.0], [-1.044, 16.671, 0.0], [0.0, 0.0, 26.229]], "elements": ["Ti", "Ti", "Ti", "Ti", "Ti", "Ti", "Ti", "Ti", "Ti", "N", "N", "N", "Ti", "Ti", "Ti", "N", "N", "N", "Ti", "Ti", "Ti", "N", "N", "N", "Ti", "Ti", "Ti", "Ti", "Ti", "Ti", "Ti", "Ti", "Ti", "N", "N", "N", "Ti", "Ti", "Ti", "Ti", "Ti", "Ti", "Ti", "Ti", "Ti", "N", "N", "N", "Ti", "Ti", "Ti", "N", "N", "N", "Ti", "Ti", "Ti", "Ti", "Ti", "Ti", "Ti", "Ti", "Ti", "N", "N", "N", "Ti", "Ti", "Ti", "N", "N", "N", "Cr", "Cr", "Cr", "Cr", "Cr", "Cr", "Cr", "Cr", "Cr", "Cr", "Cr", "Cr", "Cr", "Cr", "Cr", "Cr", "Cr", "Cr", "Cr", "Cr", "Cr", "Cr", "Cr", "Cr", "Cr", "Cr", "Cr", "Cr", "Cr", "Cr", "Cr", "Cr", "Cr", "Cr", "Cr", "Cr", "Cr", "Cr", "Cr", "Cr", "Cr", "Cr", "Cr", "Cr", "Cr", "Cr", "Cr", "Cr", "Cr", "Cr", "Cr", "Cr", "Cr", "Cr", "Cr", "Cr", "Cr", "Cr", "Cr", "Cr", "Cr", "Cr", "Cr", "Cr"], "positions_angstrom": [[2.951, 2.21, 5.558], [4.528, 7.767, 5.558], [0.329, 13.324, 5.558], [0.097, 2.614, 5.78], [1.674, 8.171, 5.78], [3.251, 13.728, 5.78], [4.093, 4.924, 5.756], [-0.106, 10.481, 5.756], [1.471, 16.038, 5.756], [1.325, 1.003, 5.5], [2.902, 6.56, 5.5], [4.48, 12.117, 5.5], [1.266, 5.348, 5.914], [2.843, 10.905, 5.914], [4.42, 16.462, 5.914], [4.2, 3.179, 6.795], [0.001, 8.736, 6.795], [1.578, 14.293, 6.795], [1.386, 1.049, 7.736], [2.963, 6.606, 7.736], [4.54, 12.163, 7.736], [1.295, 5.35, 7.95], [2.872, 10.907, 7.95], [4.45, 16.464, 7.95], [4.272, 1.461, 7.94], [0.072, 7.018, 7.94], [1.65, 12.575, 7.94], [2.548, 3.717, 7.915], [4.126, 9.274, 7.915], [-0.073, 14.831, 7.915], [5.421, 4.132, 8.15], [1.222, 9.689, 8.15], [2.799, 15.246, 8.15], [2.622, 1.981, 9.091], [4.199, 7.538, 9.091], [0.0, 13.095, 9.091], [1.426, 5.36, 10.024], [2.976, 10.912, 10.012], [4.572, 16.481, 10.05], [2.721, 0.313, 10.311], [4.326, 5.882, 10.349], [0.106, 11.442, 10.338], [0.921, 2.48, 10.168], [2.506, 8.066, 10.186], [4.062, 13.602, 10.13], [5.522, 4.181, 10.244], [1.303, 9.744, 10.244], [2.89, 15.298, 10.245], [3.819, 3.004, 10.392], [-0.387, 8.593, 10.372], [1.178, 14.149, 10.388], [0.946, 0.864, 11.415], [2.523, 6.445, 11.38], [4.061, 12.002, 11.333], [-0.119, 4.07, 12.321], [1.347, 9.657, 12.364], [3.048, 15.175, 12.299], [2.914, 4.811, 12.546], [4.41, 10.391, 12.533], [0.362, 15.929, 12.66], [4.899, 1.283, 12.472], [0.752, 6.836, 12.397], [2.298, 12.365, 12.393], [3.895, 3.045, 12.538], [-0.353, 8.61, 12.483], [1.321, 14.141, 12.524], [2.152, 2.019, 12.627], [3.785, 7.533, 12.706], [-0.467, 13.144, 12.596], [4.786, 5.801, 12.605], [0.476, 11.395, 12.593], [3.209, 0.231, 12.866], [5.735, 20.036, 14.808], [5.801, 15.857, 15.129], [6.227, 11.588, 14.693], [5.455, 24.243, 14.985], [8.615, 19.945, 14.691], [8.763, 15.956, 14.877], [9.14, 11.681, 14.851], [8.252, 24.177, 15.171], [6.895, 22.156, 14.92], [7.286, 17.862, 14.991], [7.39, 13.868, 14.67], [7.946, 9.571, 14.92], [4.013, 22.202, 14.69], [4.496, 17.949, 15.006], [4.469, 13.836, 14.886], [4.959, 9.497, 14.963], [5.523, 22.101, 16.982], [5.815, 17.963, 17.05], [6.044, 13.743, 16.976], [6.351, 9.625, 17.008], [8.429, 22.068, 16.993], [8.7, 17.962, 17.014], [8.914, 13.782, 16.961], [9.237, 9.626, 17.039], [7.125, 20.028, 16.968], [7.364, 15.841, 17.028], [7.637, 11.706, 16.942], [6.84, 24.197, 17.07], [4.228, 20.051, 16.957], [4.448, 15.863, 17.053], [4.76, 11.695, 16.961], [3.975, 24.171, 17.05], [5.669, 20.028, 19.098], [5.93, 15.86, 19.098], [6.191, 11.692, 19.098], [5.408, 24.195, 19.098], [8.557, 20.028, 19.098], [8.818, 15.86, 19.098], [9.079, 11.692, 19.098], [8.296, 24.195, 19.098], [6.982, 22.112, 19.098], [7.244, 17.944, 19.098], [7.504, 13.776, 19.098], [7.766, 9.609, 19.098], [4.094, 22.112, 19.098], [4.355, 17.944, 19.098], [4.616, 13.776, 19.098], [4.877, 9.609, 19.098], [5.538, 22.112, 21.181], [5.799, 17.944, 21.181], [6.06, 13.776, 21.181], [6.321, 9.609, 21.181], [8.426, 22.112, 21.181], [8.688, 17.944, 21.181], [8.949, 13.776, 21.181], [9.21, 9.609, 21.181], [7.113, 20.028, 21.181], [7.374, 15.86, 21.181], [7.635, 11.692, 21.181], [6.852, 24.195, 21.181], [4.225, 20.028, 21.181], [4.486, 15.86, 21.181], [4.747, 11.692, 21.181], [3.964, 24.195, 21.181]]}, "run_times": ["search of a film's placings with PET-MAD (136 atoms): 105 s on 16 vCPUs (Intel Xeon).", "r²SCAN+rVV10 relaxation of a slab in our DFT code, 2 runs (136 atoms): 567 to 5,175 s each on 60 vCPUs (AMD EPYC).", "r²SCAN+rVV10 relaxation of a slab in our DFT code, 6 runs (64 to 72 atoms): 71 to 310 s each on 16 vCPUs (AMD EPYC, Intel Xeon)."]}